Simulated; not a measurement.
{"formula": "YAmN2", "space_group": "R-3m", "property": "electric field gradients and quadrupole couplings", "method": {"name": "r²SCAN", "program": "dft", "known_error": "In our tests on 74 crystals, none a known magnet or with a U, 83 quadrupole couplings lay typically 10% from the measured ones, but small ones can be far off, and in four salts with nearly degenerate d orbitals Fe's Mössbauer splittings were mostly 1.6 to 3 times too large."}, "notes": ["The gradients are for atoms at rest. Vzz is the tensor's principal value of largest size. A coupling is the size of eQVzz/h, for the isotope's tabulated quadrupole moment Q (Stone, IAEA, INDC(NDS)-0833, 2021).", "Spin–orbit coupling is left out, which can move the gradients at and beside Am. In our tests it moved some heavy elements' by next to nothing, and Bi's in Bi₂Se₃ by over half.", "The gradients are those of the magnetic state, whose order, uneven filling of the orbitals or slight distortion can give a site a gradient or an asymmetry that the structure's symmetry forbids. Where it makes a site's atoms differ, the largest is given. An NQR line leaves out the hyperfine field of that order, which would split it.", "The remaining notes are on the crystal's structure and ground state.", "Nearly all the compounds of Am from which the hull is built are copies of like elements' compounds, so a missing competing phase is likelier than usual.", "A partly filled 5f shell has several states in r²SCAN, and a calculation can end in one that is up to 0.1 eV per atom above the lowest, with another gap and another ranking of the magnetic orders. In our tests, r²SCAN's volumes for metals with moments on americium ran from 4 to 15% too large. In our tests against measurement, r²SCAN bound trivalent americium too weakly, by about 0.8 eV for each Am atom, and tetravalent by 0.4. So it can make americium divalent where it really isn't.", "The ground state's moments on americium are the spins alone, without the orbital moments that spin–orbit coupling brings. In trivalent americium, the usual kind, the orbital moment cancels the spin, so americium may really have no moment.", "DFT can miss strong correlation in the 5f bands of americium, so the real states at the Fermi level may be quite different.", "r²SCAN can give a metal moments that are too large, or that the real one lacks, and can choose the wrong order."], "caution": "Some of these results are doubtful; see the notes after them.", "structure": {"cell": {"a": 3.495, "c": 17.14}, "sites": [["Y", "3a", 0, 0, 0], ["Am", "3b", 0, 0, 0.5], ["N", "6c", 0, 0, 0.2508]], "relaxed_in": "r²SCAN", "starting_structure": "a guess, made by putting other elements into another crystal's structure, with its cell estimated from like compounds, by learned potentials and a fit to DFT's volumes"}, "values": {"sites": {"Y": {"Vzz_1e21_V_per_m2": 0.16, "asymmetry": 0.0}, "Am": {"Vzz_1e21_V_per_m2": null}, "N": {"Vzz_1e21_V_per_m2": -0.06, "asymmetry": 0.0, "Vzz_axis": "along c", "isotope": "14N", "quadrupole_coupling_size_MHz": 0.028, "highest_NQR_line_MHz": 0.021}}}, "ground_state": {"method": "r²SCAN", "program": "dft", "energy_above_hull_meV_per_atom": 29, "magnetic_order": "ferromagnetic"}, "notes_on_the_results": {"notes": ["In 10²¹ V/m², Vzz comes out as +1.17 (asymmetry 0.00) at Am. That isn't given as a value, since the f shell may be partly filled, and this calculation can't be relied on for which of its orbitals are filled.", "By Löwdin's projections, N's p orbital along the axis of Vzz holds 1.37 electrons, and the two across it 1.37 each on average. These counts move charge from anions to cations, so they compare only between sites with like neighbours, and to about 0.03 electron. In our tests an imbalance of under 0.2 electron followed the gradient poorly.", "At Y, a coarser mesh of k-points may change the gradient by up to a quarter, or by 0.04 × 10²¹ V/m² where it is small.", "The remaining notes are on the crystal's structure and ground state.", "Spin–orbit coupling takes the ground state's density of states at the Fermi level from 0.49 to 0.63 per eV per atom."]}, "run_times": {"this_property": ["r²SCAN single point with electric field gradients, 2 runs (4 atoms, spin-polarised): 34 s (16,384 k-points) and 34 s (6,912 k-points) on 16 vCPUs (Intel Xeon).", "r²SCAN single point (4 atoms, 4,096 k-points, spin-polarised): 23 s on 16 vCPUs (Intel Xeon).", "Together these used 24 vCPU-minutes."]}}